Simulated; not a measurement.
{"material": "amorphous In₅₆Sn₃₀Ga₁₄ oxide", "family": "amorphous oxide semiconductors", "design": {"base": "In", "second": "Sn", "second_percent": 30, "third": "Ga", "third_percent": 14, "fourth": null, "fourth_percent": 0}, "nominal_atomic_percent": {"Ga": 5.28, "In": 21.13, "O": 62.26, "Sn": 11.32}, "method": "One cell of this glass, which learned potentials quenched from the melt and DFT then relaxed. One cell's values scatter about the glass's. Springs kept the hot anions from pairing. So fast a quench leaves more disorder than a real glass has, and the composition may really crystallise or unmix. VASP then calculated the cells in r²SCAN+rVV10 at one k-point, without spin. A cell counts as relaxed if no force is over 0.15 eV/Å. A learned potential proposes how the ions follow a strain or a field, and directions in which it slides are pinned. That can leave one cell's modulus a fifth too high. The moduli are Voigt's averages, an upper bound. Neighbours are counted within 1.32 times the cation's usual distance to its three nearest anions, and their means are over the cations. The mean bond length averages each kind of bond's median. The formation energy is from the elements' crystals and molecules, whose runs had their own cutoff and k-meshes, with no correction. The electrons' responses are plain r²SCAN's. ε∞ is from our DFT code, by perturbation theory on a 3×3×3 mesh, with the cells as VASP had relaxed them. The ions' part of κ is VASP's, with Born charges from a finite field at one k-point. The spectrum is VASP's, of independent electrons on a 3×3×3 mesh, with the empty bands raised by HSE06's shift. Tauc's line is fitted where α is 30,000 to 200,000 per cm, and no gap is given where it ends well below the cells' lowest transitions. The index is at 633 nm, from our DFT code's ε∞, with that spectrum's dispersion.", "check_against_measurements": {"summary": "Against measurements on dense films and bulk glasses of oxides and oxynitrides, this method's mean error, and its root-mean-square error in a change, were: density 1% low and 5% (45 cases); Young's modulus 18% low and 21% (29 cases); index 1% high and 3% (34 cases); dielectric constant κ 3% low and 37% (76 cases); Tauc gap 13% low and 23% (31 cases, and 1 with no value). Over amorphous materials of all sorts, they were 1% high and 2% for 50 bond lengths, and 1% high and 13% for 53 coordination numbers. No formation energy or thermal conductivity was compared. Those cases had ε∞ from VASP's finite field at one k-point, so the index and κ with our DFT code's ε∞ haven't been compared with measurements.", "properties": {"density": {"bar": "met", "least_change_taken_as_resolved": "12%"}, "Young's modulus": {"bar": "missed, with an error in a change of 21% (23% among films), against a bar of 11% and 64% for predicting no change", "least_change_taken_as_resolved": "26%"}, "refractive index": {"bar": "missed, with an error in a change of 4.1% among films, against a bar of 3.5% and 19% for predicting no change", "least_change_taken_as_resolved": "7%"}, "dielectric constant κ": {"bar": "missed, with an error in a change of 37% (45% among films), against a bar of 15% and 90% for predicting no change", "least_change_taken_as_resolved": "57%"}, "mean bond length": {"bar": "missed, with an error in a change of 2.7% among films, against a bar of 2% and 22% for predicting no change", "least_change_taken_as_resolved": "4%"}, "mean coordination number": {"bar": "missed, with an error in a change of 13% (15% among films), against a bar of 10% and 69% for predicting no change", "least_change_taken_as_resolved": "17%"}}}, "atoms_in_the_cell": {"Ga": 5, "In": 21, "O": 61, "Sn": 11}, "density_g_per_cm3": 6.68, "youngs_modulus_gpa": 116.221, "mean_coordination": 5.514, "mean_bond_length_angstrom": 2.093, "formation_energy_ev_per_atom": -1.807, "static_dielectric_constant": 15.403, "refractive_index": 2.156, "bulk_modulus_gpa": 116.467, "shear_modulus_gpa": 43.571, "electronic_dielectric_constant": 4.387, "hse06_gap_between_levels_at_gamma_ev": 2.382, "failures": [], "structure_from_the_learned_potential": {"cubic_cell_side_angstrom": 10.801, "positions_angstrom": {"Ga": [[6.008, 8.889, 5.437], [2.517, 0.94, 9.095], [2.621, 9.903, 1.508], [4.235, 6.191, 6.731], [1.075, 6.673, 7.296]], "In": [[9.514, 4.075, 6.859], [5.709, 0.309, 2.959], [9.678, 1.256, 8.391], [0.488, 8.264, 10.057], [0.041, 7.324, 4.587], [8.686, 7.303, 7.377], [6.325, 3.039, 7.248], [0.948, 9.796, 6.901], [8.547, 4.127, 10.196], [8.527, 0.469, 5.491], [8.449, 10.524, 0.465], [2.665, 5.813, 2.167], [3.506, 1.028, 5.767], [3.262, 2.477, 1.276], [0.423, 10.662, 3.468], [5.43, 7.98, 1.994], [2.298, 3.809, 7.001], [8.592, 2.434, 2.641], [0.458, 1.914, 0.433], [4.77, 5.112, 9.669], [3.099, 8.775, 4.476]], "O": [[2.727, 10.06, 8.056], [7.628, 0.908, 3.675], [8.268, 2.148, 6.746], [0.643, 6.521, 0.627], [5.062, 5.223, 5.337], [3.054, 5.565, 0.084], [4.46, 1.945, 2.923], [3.721, 7.367, 2.974], [5.161, 9.481, 9.673], [9.617, 10.064, 2.123], [2.75, 3.082, 4.871], [0.418, 3.525, 5.908], [6.686, 3.521, 9.289], [9.759, 3.242, 8.77], [8.405, 5.819, 0.912], [9.651, 9.337, 4.642], [9.318, 1.627, 0.769], [7.303, 8.627, 1.199], [7.352, 8.276, 8.681], [1.98, 2.984, 10.269], [1.762, 0.769, 1.716], [9.691, 4.156, 3.268], [4.513, 7.915, 5.907], [1.498, 8.071, 5.806], [7.472, 3.401, 1.112], [4.393, 4.678, 2.6], [10.188, 0.258, 6.715], [0.909, 4.981, 8.295], [7.594, 4.777, 6.487], [8.113, 0.239, 9.287], [4.921, 3.513, 0.369], [10.187, 6.189, 6.296], [8.599, 5.997, 9.081], [9.394, 7.039, 3.159], [6.587, 9.128, 3.64], [1.758, 3.646, 2.194], [4.389, 9.812, 1.939], [10.474, 1.748, 3.721], [1.969, 7.315, 8.846], [0.938, 5.765, 3.407], [7.399, 7.445, 5.646], [3.8, 1.111, 10.459], [1.618, 9.055, 2.893], [5.249, 2.237, 5.659], [5.698, 1.18, 8.384], [10.591, 8.236, 7.925], [0.663, 0.62, 9.502], [4.393, 4.302, 7.77], [2.344, 9.054, 10.717], [4.64, 10.297, 4.807], [2.606, 1.835, 7.488], [4.634, 6.891, 8.448], [6.564, 0.708, 0.904], [6.647, 6.455, 2.977], [6.997, 10.071, 6.48], [1.888, 10.652, 5.134], [6.746, 3.904, 3.679], [5.912, 6.327, 0.304], [10.482, 4.117, 0.455], [2.474, 5.784, 6.345], [9.397, 8.644, 10.588]], "Sn": [[0.796, 3.466, 3.966], [5.765, 1.878, 10.3], [1.285, 4.897, 10.217], [10.137, 5.589, 1.919], [4.677, 3.509, 4.217], [3.559, 8.51, 9.101], [7.837, 7.323, 10.448], [8.456, 8.774, 3.046], [6.939, 5.662, 4.809], [6.558, 10.128, 8.429], [6.273, 4.827, 1.765]]}}, "structure_relaxed_by_dft": {"cubic_cell_side_angstrom": 10.781, "positions_angstrom": {"Ga": [[5.999, 8.877, 5.43], [2.523, 0.936, 9.089], [2.605, 9.879, 1.511], [4.236, 6.167, 6.714], [1.075, 6.669, 7.26]], "In": [[9.514, 4.095, 6.887], [5.696, 0.305, 2.96], [9.659, 1.248, 8.386], [0.486, 8.258, 10.026], [0.055, 7.332, 4.562], [8.679, 7.309, 7.351], [6.325, 3.031, 7.228], [0.96, 9.791, 6.89], [8.532, 4.118, 10.179], [8.532, 0.485, 5.481], [8.433, 10.496, 0.472], [2.659, 5.811, 2.165], [3.502, 1.027, 5.764], [3.257, 2.48, 1.282], [0.425, 10.648, 3.461], [5.414, 7.963, 1.968], [2.287, 3.799, 6.99], [8.559, 2.428, 2.636], [0.45, 1.917, 0.429], [4.748, 5.097, 9.647], [3.099, 8.759, 4.469]], "O": [[2.758, 10.04, 8.029], [7.612, 0.898, 3.673], [8.262, 2.152, 6.747], [0.619, 6.52, 0.612], [5.08, 5.219, 5.316], [3.037, 5.565, 0.082], [4.45, 1.941, 2.922], [3.73, 7.345, 2.985], [5.157, 9.451, 9.68], [9.611, 10.031, 2.122], [2.743, 3.082, 4.856], [0.41, 3.515, 5.904], [6.683, 3.51, 9.264], [9.767, 3.228, 8.781], [8.384, 5.813, 0.91], [9.639, 9.317, 4.649], [9.292, 1.619, 0.768], [7.288, 8.615, 1.191], [7.337, 8.262, 8.66], [1.98, 2.984, 10.238], [1.742, 0.764, 1.721], [9.661, 4.152, 3.266], [4.5, 7.905, 5.916], [1.506, 8.063, 5.8], [7.451, 3.391, 1.099], [4.375, 4.658, 2.584], [10.181, 0.263, 6.708], [0.884, 4.977, 8.271], [7.591, 4.776, 6.476], [8.084, 0.245, 9.278], [4.904, 3.512, 0.357], [10.171, 6.187, 6.262], [8.606, 5.986, 9.051], [9.352, 7.014, 3.167], [6.567, 9.109, 3.626], [1.741, 3.635, 2.188], [4.374, 9.793, 1.942], [10.435, 1.745, 3.729], [1.967, 7.298, 8.819], [0.936, 5.758, 3.401], [7.394, 7.439, 5.625], [3.799, 1.102, 10.458], [1.596, 9.009, 2.894], [5.241, 2.231, 5.649], [5.669, 1.172, 8.363], [10.564, 8.24, 7.911], [0.666, 0.591, 9.495], [4.381, 4.286, 7.749], [2.346, 9.024, 10.697], [4.637, 10.281, 4.811], [2.597, 1.831, 7.479], [4.631, 6.871, 8.44], [6.553, 0.711, 0.914], [6.626, 6.442, 2.965], [7.002, 10.056, 6.472], [1.887, 10.644, 5.115], [6.746, 3.885, 3.665], [5.894, 6.322, 0.293], [10.46, 4.105, 0.466], [2.471, 5.763, 6.316], [9.378, 8.626, 10.569]], "Sn": [[0.782, 3.458, 3.964], [5.761, 1.873, 10.281], [1.268, 4.893, 10.193], [10.113, 5.586, 1.918], [4.671, 3.505, 4.213], [3.559, 8.485, 9.087], [7.821, 7.309, 10.419], [8.436, 8.758, 3.052], [6.962, 5.649, 4.789], [6.537, 10.108, 8.415], [6.256, 4.819, 1.755]]}}, "run_times": ["r²SCAN response to a field in our DFT code, 4 runs (98 to 101 atoms): 25 to 31 s each on one H100."]}